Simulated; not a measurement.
{"formula": "VW2Al", "space_group": "P4_2/mmc", "property": "electric field gradients and quadrupole couplings", "method": {"name": "r²SCAN", "program": "dft", "known_error": "In our tests on 74 crystals, 83 quadrupole couplings of various elements lay typically 10% from the measured ones, and within 25% four times in five, though small ones can be far off."}, "notes": ["The gradients are for atoms at rest. Vzz is the tensor's principal value of largest size. A coupling is the size of eQVzz/h, for the isotope's tabulated quadrupole moment Q (Stone, IAEA, INDC(NDS)-0833, 2021).", "Spin–orbit coupling is left out, which can move the gradients at and beside W. In our tests it moved some heavy elements' by next to nothing, and Bi's in Bi₂Se₃ by over half.", "We haven't compared a gradient at W with measurement, so the known error doesn't cover it."], "caution": "Some of these results are doubtful; see the notes after them.", "structure": {"cell": {"a": 4.968, "c": 4.814}, "sites": [["V", "2e", 0, 0, 0.25], ["W", "4k", 0.2493, 0.5, 0.5], ["Al", "2c", 0, 0.5, 0]], "relaxed_in": "r²SCAN", "starting_structure": "a calculated one from the Open Quantum Materials Database"}, "values": {"sites": {"V": {"Vzz_1e21_V_per_m2": 2.6, "asymmetry": 0.0, "isotope": "51V", "quadrupole_coupling_size_MHz": 3.27, "highest_NQR_line_MHz": 0.701}, "W": {"Vzz_1e21_V_per_m2": 9.7, "asymmetry": 0.87}, "Al": {"Vzz_1e21_V_per_m2": -0.88, "asymmetry": 0.96, "Vzz_axis": "along c", "isotope": "27Al", "quadrupole_coupling_size_MHz": 3.13, "highest_NQR_line_MHz": 0.833}}}, "ground_state": {"method": "r²SCAN", "program": "dft", "energy_above_hull_meV_per_atom": 40, "magnetic_order": "none"}, "notes_on_the_results": {"notes": ["By Löwdin's projections, Al's p orbital along the axis of Vzz holds 0.90 electrons, and the two across it 0.88 each on average. These counts move charge from anions to cations, so they compare only between sites with like neighbours, and to about 0.03 electron. In our tests an imbalance of under 0.2 electron followed the gradient poorly.", "At V and W, a coarser mesh of k-points may change the gradient by up to a quarter, or by 0.04 × 10²¹ V/m² where it is small.", "Where the asymmetry is near 1, Vzz's sign and axis say little.", "The remaining notes are on the crystal's structure and ground state.", "Another structure of this formula, one from OQMD in space group Ama2, lies 22 meV per atom below the crystal."]}, "run_times": {"this_property": ["r²SCAN single point with electric field gradients (8 atoms, 3,380 k-points): 13 s on 16 vCPUs (Intel Xeon).", "r²SCAN single point with electric field gradients (8 atoms, 1,458 k-points): 23 s on 4 vCPUs (Intel Xeon).", "r²SCAN single point (8 atoms, 686 k-points): 31 s on 4 vCPUs (Intel Xeon).", "Together these used 7.1 vCPU-minutes."]}}